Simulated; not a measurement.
{"formula": "Be2SnSiP4", "space_group": "I-4", "property": "infrared spectrum", "method": {"name": "r²SCAN, from the harmonic vibrations at Γ and the Born charges", "program": "dft", "known_error": "In our tests of r²SCAN on 200 measured infrared and Raman lines of 41 crystals, half of the frequencies were within 1.6% and nine in ten within 7%, soft ones worst, but no intensity was compared with a measurement."}, "notes": ["By symmetry, the optical modes are 3A, seen in Raman spectra alone; and 6B + 6E, seen in both Raman and infrared spectra.", "Only a few kinds of bond are examined in naming a mode's motion, so it may also stretch others.", "The lines are at their harmonic, transverse frequencies. Stability away from Γ wasn't calculated. Intensities are areas, averaged over directions and for a mole of the formula as it's written. A relative one has the largest as 100, and is null where symmetry forbids the line. Brackets give the direction of the field that is absorbed. Only the main shares of the kinetic energy are given.", "The values leave out spin–orbit coupling.", "The remaining notes are on the crystal's structure and ground state.", "The gap in r²SCAN is typically 20 to 30% too narrow, by our tests."], "values": {"infrared_active_lines": 12, "strongest_line_cm-1": 554, "its_intensity_km_per_mol": 990, "total_intensity_km_per_mol": 2762, "highest_polar_longitudinal_frequency_cm-1": 614, "lines": [{"frequency_cm-1": 140, "symmetry": "E (⊥ c)", "relative_intensity": 3, "raman_active": true, "kinetic_energy": "P 41%, Sn 39%, Si 16%"}, {"frequency_cm-1": 164, "symmetry": "B (∥ c)", "relative_intensity": 5, "raman_active": true, "kinetic_energy": "Sn 46%, P 39%"}, {"frequency_cm-1": 240, "symmetry": "E (⊥ c)", "relative_intensity": 4, "raman_active": true, "kinetic_energy": "P 76%"}, {"frequency_cm-1": 248, "symmetry": "B (∥ c)", "relative_intensity": 3, "raman_active": true, "kinetic_energy": "P 56%, Si 30%"}, {"frequency_cm-1": 319, "symmetry": "A", "relative_intensity": null, "raman_active": true, "kinetic_energy": "P 100%"}, {"frequency_cm-1": 331, "symmetry": "A", "relative_intensity": null, "raman_active": true, "kinetic_energy": "P 100%"}, {"frequency_cm-1": 347, "symmetry": "E (⊥ c)", "relative_intensity": 11, "raman_active": true, "kinetic_energy": "P 76%, Sn 17%"}, {"frequency_cm-1": 373, "symmetry": "A", "relative_intensity": null, "raman_active": true, "kinetic_energy": "P 100%"}, {"frequency_cm-1": 378, "symmetry": "B (∥ c)", "relative_intensity": 4, "raman_active": true, "kinetic_energy": "P 83%"}, {"frequency_cm-1": 446, "symmetry": "B (∥ c)", "relative_intensity": 12, "raman_active": true, "kinetic_energy": "P 50%, Si 44%", "motion": "stretches Si–P"}, {"frequency_cm-1": 455, "symmetry": "E (⊥ c)", "relative_intensity": 22, "raman_active": true, "kinetic_energy": "Si 58%, P 30%", "motion": "stretches Si–P"}, {"frequency_cm-1": 498, "symmetry": "E (⊥ c)", "relative_intensity": 41, "raman_active": true, "kinetic_energy": "Be 83%", "motion": "stretches Be–P"}, {"frequency_cm-1": 552, "symmetry": "B (∥ c)", "relative_intensity": 33, "raman_active": true, "kinetic_energy": "Be 77%", "motion": "stretches Be–P"}, {"frequency_cm-1": 554, "symmetry": "E (⊥ c)", "relative_intensity": 100, "raman_active": true, "kinetic_energy": "Be 77%, P 21%", "motion": "stretches Be–P"}, {"frequency_cm-1": 598, "symmetry": "B (∥ c)", "relative_intensity": 42, "raman_active": true, "kinetic_energy": "Be 84%, P 16%", "motion": "stretches Be–P"}]}, "structure": {"cell": {"a": 5.262, "c": 10.539}, "sites": [["Be", "2a", 0, 0, 0], ["Be", "2c", 0, 0.5, 0.25], ["Sn", "2b", 0, 0, 0.5], ["Si", "2d", 0, 0.5, 0.75], ["P", "8g", 0.2187, 0.2283, 0.1327]], "relaxed_in": "r²SCAN", "starting_structure": "a calculated one from the Open Quantum Materials Database"}, "ground_state": {"method": "r²SCAN", "program": "dft", "energy_above_hull_meV_per_atom": 18, "magnetic_order": "none"}, "notes_on_the_results": {"notes": ["The Born charges, as means over directions and each element's atoms, are 1.19 for Be, 2.42 for Sn, 2.12 for Si and −1.73 for P. A line's dipole needn't follow from the mean Born charges, since their principal values run from 0.94 to 1.44 for Be."]}, "run_times": {"this_property": ["r²SCAN DFPT Γ-point phonons, permittivity and Born charges with their ground state (8 atoms, 5×5×5 k-mesh, 7×7×7 k-mesh for the density and further k-points of its own for the field's response): 35 s on 16 vCPUs (AMD EPYC)."]}}